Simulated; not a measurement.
{"material": "amorphous SiO₂/largely crystalline HfO₂ with an oxide layer of 75% W and 25% Ge", "family": "dipole layers between amorphous silica and largely crystalline hafnia", "design": {"dopant": "W", "codopant": "Ge", "share": 25}, "added_cations_1e14_per_cm2": {"Ge": 1.81, "W": 5.44}, "method": "Learned potentials made this structure. NEP89 quenched the two films, and PET-MAD relaxed them, and then, with every mass set to 25 u, melted the middle of the stack at 5000 K, held it at 3200 K for 4.5 ps, cooled it to 1400 K in 9 ps and then to 100 K, and relaxed it. r²SCAN at 500 eV (PAW, Γ point, dipole correction) then relaxed it for up to 12 steps, towards 0.12 eV/Å. Atoms tagged 0 stayed where the potentials put them, and those tagged 2 moved as one body. The undoped stacks' and crystalline oxides' values were calculated beforehand in the DFT code, with the same PAW files. A threshold shift is the vacuum step of a blank, which is the same stack with a layer of HfO₂, less this stack's.", "check_against_measurements": "This method missed its check: for six elements, differences between mean shifts were 0.32 V off, where 0.25 was allowed and predicting no change gives 0.44. That supports a large change's direction, and not its size. The other quantities are unchecked. No measured shift was compared for Ge. No measured shift was compared for W.", "limits": "There is no silicon channel, gate metal or fixed charge, and the layer was put at the interface by hand. The potentials have no explicit long-range electrostatics. PET-MAD's energies favour large dipoles more than r²SCAN's do, so it probably exaggerates differences between layers. The slab's free faces can set its gap. The melt's height is fixed by an assumed volume for each oxide, which the added thickness mostly repeats.", "note": "This is one small glass. Its step scatters from glass to glass by 0.6 to 1.2 V, depending on the layer, so only the mean of many is a prediction. A state's shares are as the DFT code divides it among the atoms, and another division would give other shares.", "zero_of_the_shifts": "The blank only adds HfO₂ to HfO₂, which should shift nothing, yet its vacuum step lies 0.26 ± 0.05 V from that of the stack with no layer, for an unknown cause. So the zero of these shifts is unsure by about that much, and those from the blank were mostly more negative than the measured ones.", "threshold_shift_of_all_cells_V": {"mean": -0.291, "standard_error": 0.09, "cells": 120, "mean_from_the_stack_with_no_layer": -0.028}, "r2SCAN": {"vacuum_step_hafnia_less_silica_eV": -1.049, "slab_gap_eV": 2.917, "highest_filled_state_shares": {"Si": 0.0, "O": 0.95, "Hf": 0.05, "W": 0.0, "Ge": 0.0}, "lowest_empty_state_shares": {"Si": 0.0, "O": 0.37, "Hf": 0.02, "W": 0.61, "Ge": 0.01}, "threshold_shift_V": -1.043, "largest_force_left_eV_per_angstrom": 1.378, "dopants": {"Ge": {"effective_coordination_number": 3.96, "oxygen_bond_angstrom": 1.741, "share_of_its_oxygens_on_Si": 0.5, "share_of_its_oxygens_on_Hf": 0.12}, "W": {"effective_coordination_number": 4.1, "oxygen_bond_angstrom": 1.814, "share_of_its_oxygens_on_Si": 0.0, "share_of_its_oxygens_on_Hf": 0.36}}, "Si_O_Si_bridges": 46, "oxygens_on_one_Si": 4, "O_O_bonds": 0}, "structure_from_the_learned_potentials": {"cell_angstrom": [10.5, 10.5, 30.0], "elements": "Si O Si Si Si O O O O Si O O Si O O O O O Si O O Si O O Si Si O Si O Si O O O O Si O O Si O Si O O O Si Si O Si Si Si O Si O O O Si O O O O O O O O Si O O O O O Si O O O Hf Hf Hf Hf Hf Hf O Hf O Hf O O O O O Hf Hf O O O O Hf O O O Hf O O O O O Hf O O O O Hf Hf Hf Hf O O O O O O O O Hf O Hf O O O Hf O O O O Hf O O O O Hf O Hf O O Hf O O O W O O O W W O O W W O O O Ge O O O O O O O O O O Ge O O W", "tags": "111101100011101111100011001001100010010001111001001111000110010000110111121221211111212122211222211112121211212212112211112112211122112222221222111111111111111111111111111111", "positions_angstrom": [[9.413, 8.851, 11.51], [8.931, 10.384, 11.457], [6.707, 7.832, 11.709], [2.33, 7.34, 9.303], [8.864, 7.868, 6.174], [10.177, 2.517, 11.824], [1.851, 6.09, 10.2], [5.533, 2.681, 6.511], [7.373, 4.471, 5.871], [2.384, 2.802, 8.727], [4.107, 7.38, 14.588], [10.177, 4.794, 10.063], [5.249, 5.064, 11.574], [10.433, 10.126, 8.402], [4.64, 10.212, 10.402], [8.552, 1.407, 9.436], [9.431, 8.187, 10.012], [3.392, 1.804, 9.508], [8.101, 7.587, 9.255], [9.747, 3.645, 5.222], [7.304, 3.575, 8.316], [9.928, 2.061, 5.603], [6.211, 6.308, 11.987], [0.414, 9.015, 12.136], [4.35, 5.27, 8.631], [6.373, 3.944, 7.022], [2.384, 8.559, 10.365], [0.784, 9.171, 7.39], [3.167, 4.187, 8.512], [2.212, 5.737, 11.746], [1.333, 4.415, 12.026], [6.188, 0.344, 5.493], [8.029, 0.079, 7.338], [1.421, 7.861, 8.076], [0.408, 3.644, 10.926], [2.064, 2.247, 7.264], [4.922, 0.519, 7.845], [5.997, 2.23, 12.939], [10.311, 8.581, 6.253], [8.949, 4.845, 6.004], [3.718, 6.763, 8.711], [1.965, 7.093, 12.596], [8.235, 8.015, 12.284], [8.826, 4.708, 9.168], [4.728, 0.946, 9.389], [1.906, 10.106, 6.707], [2.13, 1.106, 6.13], [7.403, 2.536, 9.634], [5.07, 1.144, 6.345], [5.334, 5.141, 7.363], [4.592, 10.058, 12.022], [5.68, 8.901, 12.37], [5.97, 1.893, 9.844], [7.943, 6.011, 9.418], [7.746, 10.481, 5.732], [3.649, 1.097, 5.547], [9.071, 6.394, 5.499], [5.227, 4.917, 9.956], [5.588, 3.666, 12.311], [9.815, 1.931, 7.232], [0.899, 1.515, 5.132], [4.962, 1.01, 12.65], [9.45, 4.824, 7.561], [9.256, 0.728, 8.171], [8.181, 7.773, 7.659], [7.981, 8.925, 5.292], [3.747, 5.396, 12.022], [8.116, 3.719, 10.417], [8.751, 1.072, 5.015], [1.98, 8.584, 11.949], [6.823, 8.165, 10.091], [1.147, 2.827, 9.732], [1.776, 9.141, 21.124], [7.039, 9.199, 24.556], [5.106, 7.683, 19.624], [8.789, 6.615, 23.457], [5.287, 1.364, 23.454], [3.455, 5.077, 20.871], [5.287, 6.613, 23.458], [2.569, 3.034, 15.69], [6.938, 5.147, 20.804], [5.736, 2.906, 17.318], [8.698, 2.184, 19.592], [0.672, 3.555, 18.043], [1.786, 10.494, 24.925], [9.451, 3.592, 20.728], [0.042, 5.207, 22.978], [1.823, 6.414, 21.384], [0.038, 9.202, 24.557], [1.787, 6.614, 23.461], [0.034, 10.456, 22.972], [1.814, 1.137, 21.246], [1.833, 3.852, 20.655], [3.536, 10.451, 22.97], [0.038, 3.95, 24.558], [7.039, 2.477, 23.166], [1.785, 2.8, 24.982], [5.237, 6.334, 21.328], [9.005, 7.444, 19.411], [3.53, 9.026, 19.337], [8.808, 6.196, 21.227], [8.789, 8.051, 24.984], [8.923, 2.547, 17.578], [5.287, 10.492, 24.927], [6.936, 10.21, 20.838], [0.039, 7.732, 23.166], [9.458, 1.021, 14.027], [8.702, 0.979, 21.325], [8.786, 10.493, 24.931], [3.578, 10.362, 20.878], [8.789, 1.364, 23.456], [3.538, 9.2, 24.555], [10.482, 10.19, 20.835], [1.788, 8.054, 24.985], [5.022, 3.896, 20.586], [3.459, 6.41, 19.392], [7.04, 10.45, 22.971], [3.537, 7.726, 23.169], [1.438, 9.966, 15.144], [6.427, 9.111, 18.787], [4.054, 9.917, 16.403], [5.448, 2.419, 19.245], [0.037, 2.484, 23.164], [1.804, 2.178, 19.37], [3.116, 3.596, 18.315], [7.039, 7.726, 23.167], [8.785, 5.242, 24.928], [1.824, 7.806, 19.595], [8.579, 8.969, 20.748], [0.056, 8.834, 19.318], [5.288, 2.8, 24.981], [3.534, 5.199, 22.975], [0.166, 5.068, 20.912], [7.19, 3.61, 19.582], [7.035, 5.2, 22.973], [3.537, 2.477, 23.167], [5.286, 5.241, 24.931], [3.536, 3.948, 24.558], [8.789, 2.801, 24.984], [1.785, 1.366, 23.453], [3.692, 1.356, 19.457], [5.288, 8.051, 24.981], [7.038, 3.948, 24.556], [1.788, 5.243, 24.937], [9.682, 10.481, 16.753], [6.962, 9.887, 16.071], [2.144, 4.181, 16.864], [6.177, 2.292, 14.542], [3.136, 5.707, 16.551], [0.399, 4.748, 15.993], [10.058, 10.134, 15.126], [2.386, 9.844, 16.763], [10.493, 1.177, 19.461], [5.294, 9.041, 21.141], [4.792, 6.487, 15.848], [6.853, 8.499, 17.04], [7.418, 1.906, 12.238], [5.009, 7.528, 17.446], [5.315, 4.815, 15.25], [9.04, 1.35, 12.355], [8.895, 5.368, 18.042], [7.985, 4.133, 15.719], [0.264, 6.352, 19.367], [1.928, 0.76, 17.729], [3.101, 9.603, 12.545], [6.951, 6.622, 19.457], [6.984, 1.069, 19.308], [8.516, 8.031, 17.511], [9.375, 8.615, 14.758], [6.592, 7.112, 15.731], [6.317, 3.456, 15.805], [5.347, 1.113, 21.331], [1.935, 8.267, 17.474], [9.406, 4.155, 16.934]]}, "structure_after_r2SCAN": {"cell_angstrom": [10.5, 10.5, 30.0], "elements": "Si O Si Si Si O O O O Si O O Si O O O O O Si O O Si O O Si Si O Si O Si O O O O Si O O Si O Si O O O Si Si O Si Si Si O Si O O O Si O O O O O O O O Si O O O O O Si O O O Hf Hf Hf Hf Hf Hf O Hf O Hf O O O O O Hf Hf O O O O Hf O O O Hf O O O O O Hf O O O O Hf Hf Hf Hf O O O O O O O O Hf O Hf O O O Hf O O O O Hf O O O O Hf O Hf O O Hf O O O W O O O W W O O W W O O O Ge O O O O O O O O O O Ge O O W", "tags": "111101100011101111100011001001100010010001111001001111000110010000110111121221211111212122211222211112121211212212112211112112211122112222221222111111111111111111111111111111", "positions_angstrom": [[9.42, 8.87, 11.54], [8.924, 10.401, 11.505], [6.727, 7.847, 11.716], [2.331, 7.341, 9.301], [8.864, 7.868, 6.174], [10.182, 2.53, 11.811], [1.863, 6.093, 10.206], [5.533, 2.681, 6.511], [7.373, 4.471, 5.871], [2.384, 2.802, 8.727], [3.528, 7.398, 15.015], [10.184, 4.806, 10.067], [5.265, 5.078, 11.559], [10.433, 10.126, 8.402], [4.648, 10.213, 10.392], [8.561, 1.402, 9.443], [9.438, 8.209, 10.035], [3.402, 1.812, 9.507], [8.121, 7.596, 9.262], [9.747, 3.645, 5.222], [7.304, 3.575, 8.316], [9.928, 2.061, 5.603], [6.217, 6.326, 11.98], [0.426, 9.022, 12.159], [4.35, 5.27, 8.631], [6.373, 3.944, 7.022], [2.384, 8.564, 10.36], [0.784, 9.171, 7.39], [3.167, 4.187, 8.512], [2.228, 5.744, 11.752], [1.335, 4.43, 12.03], [6.188, 0.344, 5.493], [8.029, 0.079, 7.338], [1.421, 7.861, 8.076], [0.415, 3.656, 10.929], [2.064, 2.247, 7.264], [4.922, 0.519, 7.845], [5.997, 2.266, 12.967], [10.311, 8.581, 6.253], [8.949, 4.845, 6.004], [3.718, 6.763, 8.711], [1.999, 7.111, 12.582], [8.248, 8.023, 12.312], [8.838, 4.714, 9.175], [4.741, 0.956, 9.39], [1.906, 10.106, 6.707], [2.13, 1.106, 6.13], [7.417, 2.539, 9.617], [5.07, 1.144, 6.345], [5.334, 5.141, 7.363], [4.61, 10.07, 12.012], [5.684, 8.904, 12.37], [5.995, 1.882, 9.865], [7.96, 6.02, 9.429], [7.746, 10.481, 5.732], [3.649, 1.097, 5.547], [9.071, 6.394, 5.499], [5.241, 4.935, 9.944], [5.639, 3.67, 12.243], [9.815, 1.931, 7.232], [0.899, 1.515, 5.132], [5.004, 1.017, 12.63], [9.45, 4.824, 7.561], [9.256, 0.728, 8.171], [8.181, 7.773, 7.659], [7.981, 8.925, 5.292], [3.76, 5.385, 12.027], [8.12, 3.712, 10.422], [8.751, 1.072, 5.015], [1.99, 8.602, 11.945], [6.847, 8.179, 10.099], [1.152, 2.838, 9.735], [1.394, 9.113, 21.399], [6.658, 9.153, 24.84], [4.763, 7.581, 19.92], [8.408, 6.568, 23.741], [4.905, 1.317, 23.738], [3.098, 5.004, 21.166], [4.905, 6.566, 23.742], [2.51, 2.71, 15.904], [6.715, 5.089, 21.057], [5.49, 3.079, 17.243], [8.206, 2.285, 19.905], [0.543, 3.448, 18.153], [1.404, 10.448, 25.209], [8.616, 3.87, 21.094], [-0.34, 5.16, 23.261], [1.407, 6.361, 21.662], [-0.343, 9.155, 24.84], [1.405, 6.567, 23.745], [-0.347, 10.409, 23.256], [1.468, 1.101, 21.487], [1.371, 3.842, 20.84], [3.154, 10.404, 23.254], [-0.344, 3.903, 24.842], [6.657, 2.43, 23.45], [1.404, 2.753, 25.266], [4.904, 6.236, 21.594], [8.589, 7.554, 19.642], [3.134, 8.98, 19.534], [8.47, 6.355, 21.544], [8.407, 8.004, 25.268], [8.661, 2.689, 17.957], [4.905, 10.445, 25.211], [6.468, 10.28, 21.099], [-0.343, 7.686, 23.45], [9.777, 0.989, 14.016], [8.296, 1.03, 21.592], [8.404, 10.446, 25.215], [3.235, 10.322, 21.149], [8.407, 1.318, 23.74], [3.156, 9.153, 24.839], [10.101, 10.238, 21.072], [1.406, 8.007, 25.269], [4.638, 3.83, 20.786], [3.065, 6.359, 19.722], [6.658, 10.403, 23.255], [3.155, 7.679, 23.453], [1.646, 9.866, 15.604], [5.846, 9.252, 19.134], [4.186, 9.624, 17.075], [4.994, 2.656, 19.157], [-0.344, 2.437, 23.447], [1.518, 2.122, 19.614], [2.967, 3.418, 18.56], [6.657, 7.68, 23.451], [8.403, 5.195, 25.212], [1.424, 7.752, 19.931], [8.188, 9.081, 20.919], [-0.276, 8.883, 19.545], [4.906, 2.753, 25.264], [3.152, 5.152, 23.259], [-0.271, 5.088, 21.204], [6.729, 3.736, 19.581], [6.654, 5.154, 23.256], [3.155, 2.43, 23.451], [4.904, 5.194, 25.214], [3.155, 3.902, 24.842], [8.408, 2.754, 25.268], [1.403, 1.319, 23.737], [3.436, 1.318, 19.767], [4.906, 8.004, 25.265], [6.656, 3.901, 24.84], [1.406, 5.196, 25.221], [9.662, 10.722, 16.755], [6.793, 10.563, 16.754], [2.083, 3.971, 16.96], [5.94, 2.437, 14.569], [3.203, 5.361, 16.659], [0.431, 4.577, 16.094], [10.279, 10.191, 15.259], [2.43, 9.578, 17.287], [10.091, 1.332, 19.798], [4.894, 8.958, 21.424], [4.658, 6.637, 16.034], [6.304, 9.029, 17.311], [7.492, 1.914, 12.463], [4.844, 7.16, 17.809], [5.597, 5.187, 15.316], [9.112, 1.346, 12.428], [8.775, 5.449, 17.92], [8.04, 3.919, 15.715], [-0.194, 6.365, 19.672], [1.711, 0.461, 18.155], [3.113, 9.626, 12.535], [6.657, 6.643, 19.794], [6.492, 1.234, 19.612], [7.869, 8.272, 17.826], [9.461, 8.734, 14.928], [6.008, 7.984, 15.745], [6.275, 3.59, 15.811], [4.928, 1.0, 21.722], [1.667, 8.014, 17.731], [9.35, 4.084, 17.056]]}, "run_times": ["melt and quench of 2 cells with the learned potential PET-MAD, 64 runs (174 atoms): 2,269 to 6,109 s each on 4 vCPUs (AMD EPYC, Intel Xeon).", "r²SCAN relaxation, 127 runs (174 atoms): 127 to 1,361 s each on 16 vCPUs (AMD EPYC, Intel Xeon).", "HSE06 single point, 4 runs (174 atoms): 421 to 807 s each on 16 vCPUs (AMD EPYC, Intel Xeon)."]}